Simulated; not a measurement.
{"formula": "NaSbS2", "space_group": "C2/c", "property": "relaxed structure and ground state", "method": {"name": "PBEsol", "program": "dft", "in_general": "The crystal is relaxed with density functional theory in a plane-wave PAW code, using PBEsol, a GGA functional, with spin. DFT starts from a learned potential's guess (PET-MAD or PET-OMat) where that lies near the starting structure, and from the starting structure too where the guess goes far. A few collinear magnetic orders are tried wherever a moment survives, and the relaxation keeps the starting symmetry unless such an order lowers it. All this is at 0 K, for perfectly ordered crystals, without zero-point energy, spin–orbit coupling, a Hubbard U or long-range dispersion forces.", "caveats": ["It was published in P-1, but has C2/c within 0.1 Å."]}, "structure": {"cell": {"a": 8.071, "b": 8.103, "c": 6.81, "beta": 123.65}, "sites": [["Na", "4e", 0, 0.1331, 0.25], ["Sb", "4e", 0, 0.6053, 0.25], ["S", "8f", 0.2249, 0.4048, 0.2354]], "relaxed_in": "PBEsol", "starting_structure": "a measured one from the Crystallography Open Database", "before_relaxation": {"space_group": "P-1", "cell": {"a": 5.825, "b": 5.828, "c": 6.833, "alpha": 113.46, "beta": 113.48, "gamma": 90.07}, "sites": [["Na", "2i", 0.1338, 0.3684, 0.2495], ["Sb", "2i", 0.3972, 0.1027, 0.75], ["S", "2i", 0.1907, 0.8681, 0.2594], ["S", "2i", 0.3681, 0.6909, 0.7601]]}}, "values": {"volume_Å3_per_atom": 23.17, "density_g_per_cm3": 3.74, "formation_energy_eV_per_atom": -0.701, "band_gap_eV": 0.47, "least_direct_gap_eV": 0.6, "magnetic_order": "none"}, "measured": ["Measured at an unlisted temperature, in space group P-1: a = 5.825 Å, b = 5.828 Å, c = 6.833 Å, α = 113.46°, β = 113.48° and γ = 90.07° (Zhurnal Strukturnoi Khimii 20, 148, 1979; COD 1530128). The relaxed volume is 3.3% smaller. The relaxed crystal is more symmetric than the measured one: its cell's shape differs by strains of up to 1.5%, and its atoms are displaced by up to 0.08 Å."], "notes_on_the_results": {"notes": ["Relaxed NaSbS₂: space group C2/c, 8 atoms in the primitive cell, 23.17 Å³ per atom, 3.74 g/cm³", "The crystal began in space group P-1 with 8 atoms in the primitive cell, and ended within 0.03 Å of this higher symmetry.", "Neighbours: Na has 6 S (2 at 2.85, 2 at 2.89 and 2 at 2.95 Å) [NaS₆ octahedron, angles 80 to 99°]. Sb has 6 S (2 at 2.48, 2 at 2.75 and 2 at 3.25 Å). S has 3 Sb (1 at 2.48, 1 at 2.75 and 1 at 3.25 Å) and 3 Na (1 at 2.85, 1 at 2.89 and 1 at 2.95 Å). The shortest Sb–Sb distance is 3.81 Å and Na–Sb 3.83 Å.", "Formation energy: −0.701 eV per atom, from bcc Na (space group Im-3m), rhombohedral Sb (space group R-3m) and orthorhombic S₈ (space group Fddd).", "Magnetism: no moments survive from a start with parallel spins.", "Band gap (PBEsol): 0.47 eV, indirect, from the zone-boundary point k = (0, 1, 0) to a point near k = (0.95, 0.01, −0.58). The least direct gap is 0.60 eV, at the zone-boundary point k = (0, 1, 0). Here k is in the reciprocal axes of the conventional cell."]}, "run_times": {"this_calculation": ["PBEsol single point (8 atoms, 4×4×4 k-mesh, spin-polarised): 37 s on 4 vCPUs (Intel Xeon).", "PBEsol relaxation, 2 runs (8 atoms): 10 s (100 k-points, 9 steps) and 20 s (240 k-points, 10 steps) on 16 vCPUs (AMD EPYC).", "PBEsol single point with band energies (8 atoms, 150 k-points, bands at 410 k-points): 12 s on 16 vCPUs (AMD EPYC).", "PBEsol single point with band energies, 3 runs (8 atoms, 150 k-points): from 6 s (bands at 25 k-points) to 18 s (bands at 30 k-points) on 4 vCPUs, summing to 34 s.", "Together these used 16 vCPU-minutes."]}}